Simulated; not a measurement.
{"formula": "Ti2Co2Ag", "space_group": "P4/mbm", "property": "relaxed structure and formation energy", "method": {"name": "r²SCAN", "program": "dft", "known_error": "On magnetic metals in our tests, it missed measured formation enthalpies by 0.08 eV per atom and volumes by 2% on average. Its competing phases and elements may have used any of our builds. Put on one zero, their energies agreed within 0.13 meV per atom in nine of ten, but about one magnetic run in fifty ended in another state."}, "notes": ["A learned potential took the relaxation's first steps, and DFT finished it. No distortion of lower symmetry was looked for, except any that an order of spins or orbitals brings, so the crystal may be unstable against one.", "The hull is built from a list of measured and predicted phases of these elements, in the same method. Most of those were relaxed by a learned potential and then loosely by DFT, which in a few left the potential's cell as it was.", "In our tests the cohesive energies of 22 transition metals missed by 0.4 eV per atom on average, and a compound carries its elements' errors in proportion.", "The states at the Fermi level are averaged over about 0.1 eV.", "The formation energy is relative to ω-Ti (lower in r²SCAN than its usual form), ferromagnetic fcc Co (lower in r²SCAN than its usual form) and fcc Ag.", "Our list of phases has no other structure of this formula, so none was compared.", "r²SCAN puts the magnetic metals Cr, Fe and Co too low in energy beside many of their compounds, so one that has been made can seem unstable, most of all where that element is among its competing phases. In our tests, the formation energies of CoSb, Co₂P, Zr₂Co, HfCo₂, FeGe, FeSi and Cr₃Si lay about 0.1 to 0.2 eV per atom above measured ones, but those of Pt's alloys with Cr or Fe (CrPt₃, FePt, FePt₃ and Fe₃Pt) lay about as far below."], "caution": "Some of these results are doubtful; see the notes after them.", "values": {"formation_energy_eV_per_atom": -0.132, "energy_above_hull_meV_per_atom": 194, "cohesive_energy_eV_per_atom": 4.47, "band_gap_eV": 0.0, "states_at_fermi_level_per_eV_per_atom": 0.55, "unenhanced_sommerfeld_coefficient_mJ_per_K2_per_mol_of_atoms": 1.29, "density_g_per_cm3": 7.7, "volume_Å3_per_atom": 13.86, "magnetic_order": "antiferromagnetic", "kind_of_order_is_decided_in_this_method": true, "net_moment_μB_per_formula_unit": 0.0, "dimensions_of_bonding": 3, "is_polar": false, "nearest_neighbours_Å": {"Ti–Co": 2.49, "Co–Ag": 2.71}, "neighbours": {"Ti": "6 Co (2 at 2.49 and 4 at 2.50 Å), 3 Ti (2 at 2.88 and 1 at 3.13 Å) and 4 Ag at 2.98 Å", "Co": "6 Ti (2 at 2.49 and 4 at 2.50 Å), 3 Co (1 at 2.64 and 2 at 2.88 Å) and 2 Ag at 2.71 Å", "Ag": "4 Co at 2.71 Å, 2 Ag at 2.88 Å and 8 Ti at 2.98 Å"}, "lowest_mixture_of_other_formulas": [{"formula": "TiCo", "space_group": "Pm-3m", "share_of_atoms": 0.8, "formation_energy_eV_per_atom": -0.408, "structure_is_from": "the Materials Project"}, {"formula": "Ag", "share_of_atoms": 0.2}], "energy_above_that_mixture_meV_per_atom": 194}, "structure": {"cell": {"a": 6.944, "c": 2.876}, "sites": [["Ti", "4g", 0.1593, 0.6593, 0], ["Co", "4h", 0.3658, 0.8658, 0.5], ["Ag", "2b", 0, 0, 0.5]], "relaxed_in": "r²SCAN", "before_relaxation": {"source": "a calculated one from the Alexandria database", "space_group": "P4/mbm", "cell": {"a": 7, "c": 2.876}, "sites": [["Ti", "4g", 0.1588, 0.6588, 0], ["Co", "4h", 0.3658, 0.8658, 0.5], ["Ag", "2b", 0, 0, 0.5]]}}, "notes_on_the_results": {"notes": ["DFT often gives a metal weak moments that the real one lacks, so this one's may not be real."]}, "run_times": {"relaxation_and_ground_state": ["The learned potential PET-OMat, first guess at the structure, which DFT may not use (10 atoms): 8 s on 4 vCPUs (AMD EPYC).", "r²SCAN single point, 27 runs (10 atoms): from 16 s (350 k-points, light settings) to 1.7 min (350 k-points, spin-polarised, light settings) on 4 vCPUs (Intel Xeon), summing to 27 min.", "r²SCAN single point, 25 runs (spin-polarised): from 17 s (10 atoms, 350 k-points, light settings) to 3.7 min (20 atoms, 160 k-points, light settings) on 16 vCPUs, summing to 19 min.", "r²SCAN relaxation, 3 runs (10 atoms, spin-polarised): from 14 s (600 k-points, 4 steps) to 37 s (600 k-points, 5 steps) on 16 vCPUs, summing to 76 s.", "r²SCAN single point with band energies (10 atoms, 600 k-points, bands at 278 k-points, spin-polarised): 32 s on 16 vCPUs (Intel Xeon).", "Together these used 7.3 vCPU-hours."]}}